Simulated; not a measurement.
{"material": "amorphous GaLaO₃ on 4H-SiC", "family": "amorphous insulators on GaN and silicon carbide", "design": {"channel": "4H-SiC", "host": "La", "guest": "Ga", "share": 0.5, "nitrogen": 0}, "what": "one periodic stack of amorphous GaLaO₃ and 4H-SiC(0001), with two interfaces", "formula": "Ga19La19C120H24O69Si120", "method": "Quenched from the melt with the learned potential PET-MAD, and partly relaxed in r²SCAN with the channel's inner planes held. The barriers use this stack's line-up, HSE06 edges for the channel, and dielectric-dependent PBE0 edges for the vibrating glass. The channel is two mirrored halves, whose backs are capped with hydrogen and face each other across a gap.", "check_against_measurements": {"summary": "Barriers for holes were compared with 18 photoemission values from three groups, mostly of simple oxides on GaN. A change of insulator within one group's values was 0.63 eV off, against 1.03 eV for predicting no change, but among the metal oxides alone it was hardly better than predicting no change. Barriers for electrons failed the same check (1.6 eV off, no better than no change), and oxynitrides, the interface's own dipole and the other properties are unchecked.", "properties": {"barrier for holes": {"bar": "missed, with an error in a change of 0.63 eV, where 0.5 was allowed and predicting no change gives 1.03", "least_change_taken_as_resolved": "0.65 eV"}}, "failed": {"barrier for electrons": "an error in a change of 1.63 eV, against a bar of 0.50 and 1.60 for predicting no change"}}, "known_limit": "Against 12 measured cases on GaN and SiC, ten of this method's conduction edges were within about 0.8 eV, as often high as low. MgO's was about 3 eV too low, and that of an oxide of Al and Ti 1.5 eV too high. So a change in the barrier for electrons between insulators was no better than predicting none.", "caveats": ["By our own rule, a cell is partly crystallised if its cations' strongest Bragg peak is over half a perfect crystal's. Glassy ones have 0.15 to 0.4 of it, and some lie between.", "The hybrid's gaps of these glasses can miss those of real films by about 2 eV either way. Silica's is 9.9 eV against a measured 8.9 (Afanas'ev and Stesmans, 2000), and MgO's barriers on GaN are 2.3 eV for holes and 0.1 for electrons, against a measured 1.2 and 2.8 (Supardan and colleagues, 2019)."], "quench_ps": 13.8, "partly_crystallised": false, "strongest_bragg_peak_of_the_cations": 0.252, "barriers_ev": {"electrons": -0.495, "holes": 2.635}, "r2scan_gap_at_one_k_point_ev": 2.099, "largest_force_left_ev_angstrom": 0.354, "structure_from_learned_potential": {"lattice_angstrom": [[9.228, 5.328, 0.0], [-9.228, 5.328, 0.0], [0.0, 0.0, 45.098]], "sites_fractional": [["Si", 0.9997, 0.4987, 0.6092], ["Si", 0.1652, 0.8301, 0.6063], ["Si", 0.0001, 0.9969, 0.606], ["Si", 0.1635, 0.329, 0.6064], ["Si", 0.3328, 0.6684, 0.6088], ["Si", 0.332, 0.1611, 0.6072], ["Si", 0.499, 0.4997, 0.6086], ["Si", 0.666, 0.8347, 0.6075], ["Si", 0.5071, 0.0034, 0.6091], ["Si", 0.6635, 0.3348, 0.6093], ["Si", 0.8328, 0.6673, 0.6081], ["Si", 0.8345, 0.1671, 0.6082], ["C", 0.1654, 0.6639, 0.5938], ["C", 0.3362, 0.9965, 0.5941], ["C", 0.166, 0.1635, 0.5931], ["C", 0.3319, 0.4999, 0.5947], ["C", 0.4997, 0.8342, 0.5942], ["C", 0.4976, 0.3323, 0.594], ["C", 0.666, 0.6665, 0.5942], ["C", 0.8344, 0.001, 0.5938], ["C", 0.6693, 0.1696, 0.5949], ["C", 0.8328, 0.5, 0.5949], ["C", 0.9991, 0.8316, 0.5931], ["C", 0.9983, 0.3325, 0.5938], ["Si", 0.1664, 0.6658, 0.552], ["Si", 0.3344, 0.9993, 0.552], ["Si", 0.1666, 0.1661, 0.5515], ["Si", 0.3333, 0.5003, 0.5523], ["Si", 0.4994, 0.8335, 0.5522], ["Si", 0.4998, 0.3335, 0.5522], ["Si", 0.6664, 0.6663, 0.5522], ["Si", 0.8335, 0.0004, 0.5518], ["Si", 0.6671, 0.1673, 0.5524], ["Si", 0.8331, 0.4999, 0.5525], ["Si", 0.9996, 0.8328, 0.5514], ["Si", 0.9992, 0.3333, 0.5519], ["C", 0.1667, 0.5, 0.538], ["C", 0.3333, 0.8333, 0.538], ["C", 0.1667, 1.0, 0.538], ["C", 0.3333, 0.3333, 0.538], ["C", 0.5, 0.6667, 0.538], ["C", 0.5, 0.1667, 0.538], ["C", 0.6667, 0.5, 0.538], ["C", 0.8333, 0.8333, 0.538], ["C", 0.6667, 1.0, 0.538], ["C", 0.8333, 0.3333, 0.538], ["C", 0.0, 0.6667, 0.538], ["C", 0.0, 0.1667, 0.538], ["Si", 0.1667, 0.5, 0.496], ["Si", 0.3333, 0.8333, 0.496], ["Si", 0.1667, 1.0, 0.496], ["Si", 0.3333, 0.3333, 0.496], ["Si", 0.5, 0.6667, 0.496], ["Si", 0.5, 0.1667, 0.496], ["Si", 0.6667, 0.5, 0.496], ["Si", 0.8333, 0.8333, 0.496], ["Si", 0.6667, 1.0, 0.496], ["Si", 0.8333, 0.3333, 0.496], ["Si", 0.0, 0.6667, 0.496], ["Si", 0.0, 0.1667, 0.496], ["C", 0.1667, 0.6667, 0.482], ["C", 0.3333, 0.0, 0.482], ["C", 0.1667, 0.1667, 0.482], ["C", 0.3333, 0.5, 0.482], ["C", 0.5, 0.8333, 0.482], ["C", 0.5, 0.3333, 0.482], ["C", 0.6667, 0.6667, 0.482], ["C", 0.8333, 0.0, 0.482], ["C", 0.6667, 0.1667, 0.482], ["C", 0.8333, 0.5, 0.482], ["C", 0.0, 0.8333, 0.482], ["C", 0.0, 0.3333, 0.482], ["Si", 0.1667, 0.6667, 0.4402], ["Si", 0.3333, 0.0, 0.4402], ["Si", 0.1667, 0.1667, 0.4402], ["Si", 0.3333, 0.5, 0.4402], ["Si", 0.5, 0.8333, 0.4402], ["Si", 0.5, 0.3333, 0.4402], ["Si", 0.6667, 0.6667, 0.4402], ["Si", 0.8333, 0.0, 0.4402], ["Si", 0.6667, 0.1667, 0.4402], ["Si", 0.8333, 0.5, 0.4402], ["Si", 0.0, 0.8333, 0.4402], ["Si", 0.0, 0.3333, 0.4402], ["C", 1.0, 0.5, 0.4263], ["C", 0.1667, 0.8333, 0.4263], ["C", 0.0, 0.0, 0.4263], ["C", 0.1667, 0.3333, 0.4263], ["C", 0.3333, 0.6667, 0.4263], ["C", 0.3333, 0.1667, 0.4263], ["C", 0.5, 0.5, 0.4263], ["C", 0.6667, 0.8333, 0.4263], ["C", 0.5, 1.0, 0.4263], ["C", 0.6667, 0.3333, 0.4263], ["C", 0.8333, 0.6667, 0.4263], ["C", 0.8333, 0.1667, 0.4263], ["Si", 1.0, 0.5, 0.3843], ["Si", 0.1667, 0.8333, 0.3843], ["Si", 0.0, 0.0, 0.3843], ["Si", 0.1667, 0.3333, 0.3843], ["Si", 0.3333, 0.6667, 0.3843], ["Si", 0.3333, 0.1667, 0.3843], ["Si", 0.5, 0.5, 0.3843], ["Si", 0.6667, 0.8333, 0.3843], ["Si", 0.5, 1.0, 0.3843], ["Si", 0.6667, 0.3333, 0.3843], ["Si", 0.8333, 0.6667, 0.3843], ["Si", 0.8333, 0.1667, 0.3843], ["C", 0.1667, 0.6667, 0.3704], ["C", 0.3333, 0.0, 0.3704], ["C", 0.1667, 0.1667, 0.3704], ["C", 0.3333, 0.5, 0.3704], ["C", 0.5, 0.8333, 0.3704], ["C", 0.5, 0.3333, 0.3704], ["C", 0.6667, 0.6667, 0.3704], ["C", 0.8333, 0.0, 0.3704], ["C", 0.6667, 0.1667, 0.3704], ["C", 0.8333, 0.5, 0.3704], ["C", 0.0, 0.8333, 0.3704], ["C", 0.0, 0.3333, 0.3704], ["H", 0.1667, 0.6667, 0.3466], ["H", 0.3333, 0.0, 0.3466], ["H", 0.1667, 0.1667, 0.3466], ["H", 0.3333, 0.5, 0.3466], ["H", 0.5, 0.8333, 0.3466], ["H", 0.5, 0.3333, 0.3466], ["H", 0.6667, 0.6667, 0.3466], ["H", 0.8333, 0.0, 0.3466], ["H", 0.6667, 0.1667, 0.3466], ["H", 0.8333, 0.5, 0.3466], ["H", 0.0, 0.8333, 0.3466], ["H", 0.0, 0.3333, 0.3466], ["Si", 0.9968, 0.501, 0.9999], ["Si", 0.1687, 0.835, 0.0029], ["Si", 0.0004, 0.9998, 0.9987], ["Si", 0.1645, 0.3343, 0.9988], ["Si", 0.3287, 0.6641, 0.9992], ["Si", 0.3326, 0.1686, 0.0013], ["Si", 0.4965, 0.5015, 0.0004], ["Si", 0.6662, 0.8351, 0.9975], ["Si", 0.5025, 0.0028, 0.9997], ["Si", 0.663, 0.3398, 0.0004], ["Si", 0.8317, 0.6699, 0.001], ["Si", 0.8308, 0.1683, 0.9995], ["C", 0.1648, 0.6658, 0.0144], ["C", 0.336, 0.0031, 0.0148], ["C", 0.165, 0.1677, 0.0133], ["C", 0.3305, 0.5001, 0.0139], ["C", 0.4985, 0.8332, 0.0124], ["C", 0.4971, 0.3356, 0.0146], ["C", 0.6644, 0.6689, 0.0136], ["C", 0.8326, 0.0006, 0.0128], ["C", 0.6655, 0.1712, 0.0134], ["C", 0.8318, 0.5025, 0.0141], ["C", 0.9999, 0.8346, 0.0142], ["C", 0.9984, 0.3345, 0.0134], ["Si", 0.1664, 0.666, 0.0561], ["Si", 0.3344, 0.0008, 0.0564], ["Si", 0.166, 0.167, 0.0555], ["Si", 0.3327, 0.5, 0.0557], ["Si", 0.4999, 0.8331, 0.0551], ["Si", 0.4995, 0.3338, 0.0562], ["Si", 0.6661, 0.6675, 0.0556], ["Si", 0.8331, 0.9998, 0.0551], ["Si", 0.6665, 0.1675, 0.0556], ["Si", 0.8332, 0.5003, 0.056], ["Si", 0.9996, 0.8337, 0.0561], ["Si", 0.9999, 0.3334, 0.0555], ["C", 0.1667, 0.5, 0.0697], ["C", 0.3333, 0.8333, 0.0697], ["C", 0.1667, 1.0, 0.0697], ["C", 0.3333, 0.3333, 0.0697], ["C", 0.5, 0.6667, 0.0697], ["C", 0.5, 0.1667, 0.0697], ["C", 0.6667, 0.5, 0.0697], ["C", 0.8333, 0.8333, 0.0697], ["C", 0.6667, 1.0, 0.0697], ["C", 0.8333, 0.3333, 0.0697], ["C", 0.0, 0.6667, 0.0697], ["C", 0.0, 0.1667, 0.0697], ["Si", 0.1667, 0.5, 0.1117], ["Si", 0.3333, 0.8333, 0.1117], ["Si", 0.1667, 1.0, 0.1117], ["Si", 0.3333, 0.3333, 0.1117], ["Si", 0.5, 0.6667, 0.1117], ["Si", 0.5, 0.1667, 0.1117], ["Si", 0.6667, 0.5, 0.1117], ["Si", 0.8333, 0.8333, 0.1117], ["Si", 0.6667, 1.0, 0.1117], ["Si", 0.8333, 0.3333, 0.1117], ["Si", 0.0, 0.6667, 0.1117], ["Si", 0.0, 0.1667, 0.1117], ["C", 0.1667, 0.6667, 0.1256], ["C", 0.3333, 0.0, 0.1256], ["C", 0.1667, 0.1667, 0.1256], ["C", 0.3333, 0.5, 0.1256], ["C", 0.5, 0.8333, 0.1256], ["C", 0.5, 0.3333, 0.1256], ["C", 0.6667, 0.6667, 0.1256], ["C", 0.8333, 0.0, 0.1256], ["C", 0.6667, 0.1667, 0.1256], ["C", 0.8333, 0.5, 0.1256], ["C", 0.0, 0.8333, 0.1256], ["C", 0.0, 0.3333, 0.1256], ["Si", 0.1667, 0.6667, 0.1675], ["Si", 0.3333, 0.0, 0.1675], ["Si", 0.1667, 0.1667, 0.1675], ["Si", 0.3333, 0.5, 0.1675], ["Si", 0.5, 0.8333, 0.1675], ["Si", 0.5, 0.3333, 0.1675], ["Si", 0.6667, 0.6667, 0.1675], ["Si", 0.8333, 0.0, 0.1675], ["Si", 0.6667, 0.1667, 0.1675], ["Si", 0.8333, 0.5, 0.1675], ["Si", 0.0, 0.8333, 0.1675], ["Si", 0.0, 0.3333, 0.1675], ["C", 1.0, 0.5, 0.1813], ["C", 0.1667, 0.8333, 0.1813], ["C", 0.0, 0.0, 0.1813], ["C", 0.1667, 0.3333, 0.1813], ["C", 0.3333, 0.6667, 0.1813], ["C", 0.3333, 0.1667, 0.1813], ["C", 0.5, 0.5, 0.1813], ["C", 0.6667, 0.8333, 0.1813], ["C", 0.5, 1.0, 0.1813], ["C", 0.6667, 0.3333, 0.1813], ["C", 0.8333, 0.6667, 0.1813], ["C", 0.8333, 0.1667, 0.1813], ["Si", 1.0, 0.5, 0.2233], ["Si", 0.1667, 0.8333, 0.2233], ["Si", 0.0, 0.0, 0.2233], ["Si", 0.1667, 0.3333, 0.2233], ["Si", 0.3333, 0.6667, 0.2233], ["Si", 0.3333, 0.1667, 0.2233], ["Si", 0.5, 0.5, 0.2233], ["Si", 0.6667, 0.8333, 0.2233], ["Si", 0.5, 1.0, 0.2233], ["Si", 0.6667, 0.3333, 0.2233], ["Si", 0.8333, 0.6667, 0.2233], ["Si", 0.8333, 0.1667, 0.2233], ["C", 0.1667, 0.6667, 0.2373], ["C", 0.3333, 0.0, 0.2373], ["C", 0.1667, 0.1667, 0.2373], ["C", 0.3333, 0.5, 0.2373], ["C", 0.5, 0.8333, 0.2373], ["C", 0.5, 0.3333, 0.2373], ["C", 0.6667, 0.6667, 0.2373], ["C", 0.8333, 0.0, 0.2373], ["C", 0.6667, 0.1667, 0.2373], ["C", 0.8333, 0.5, 0.2373], ["C", 0.0, 0.8333, 0.2373], ["C", 0.0, 0.3333, 0.2373], ["H", 0.1667, 0.6667, 0.261], ["H", 0.3333, 0.0, 0.261], ["H", 0.1667, 0.1667, 0.261], ["H", 0.3333, 0.5, 0.261], ["H", 0.5, 0.8333, 0.261], ["H", 0.5, 0.3333, 0.261], ["H", 0.6667, 0.6667, 0.261], ["H", 0.8333, 0.0, 0.261], ["H", 0.6667, 0.1667, 0.261], ["H", 0.8333, 0.5, 0.261], ["H", 0.0, 0.8333, 0.261], ["H", 0.0, 0.3333, 0.261], ["O", 0.9809, 0.3196, 0.9173], ["La", 0.5124, 0.5286, 0.745], ["Ga", 0.7663, 0.7619, 0.7866], ["Ga", 0.0196, 0.8458, 0.6655], ["O", 0.0117, 0.5838, 0.8144], ["Ga", 0.1299, 0.2314, 0.7301], ["O", 0.4976, 0.5003, 0.9638], ["O", 0.8033, 0.5367, 0.9124], ["O", 0.2055, 0.8867, 0.8249], ["O", 0.8871, 0.0946, 0.8278], ["O", 0.617, 0.4666, 0.7051], ["O", 0.8308, 0.0172, 0.6942], ["O", 0.7347, 0.2383, 0.7017], ["O", 0.0018, 0.4937, 0.6455], ["La", 0.3436, 0.301, 0.9213], ["O", 0.0946, 0.417, 0.8547], ["O", 0.6673, 0.8447, 0.6433], ["O", 0.6276, 0.7433, 0.8137], ["La", 0.1861, 0.4836, 0.6799], ["Ga", 0.0663, 0.7865, 0.7222], ["O", 0.3149, 0.2755, 0.7411], ["O", 0.7344, 0.844, 0.8878], ["O", 0.9959, 0.5048, 0.9635], ["O", 0.6832, 0.0992, 0.8916], ["Ga", 0.3394, 0.0026, 0.9489], ["O", 0.1438, 0.6254, 0.9118], ["Ga", 0.9706, 0.1396, 0.7889], ["Ga", 0.0418, 0.7611, 0.8014], ["O", 0.0892, 0.3776, 0.729], ["O", 0.5481, 0.9521, 0.7066], ["O", 0.8272, 0.6721, 0.9644], ["O", 0.336, 0.1624, 0.9645], ["Ga", 0.6869, 0.0768, 0.6772], ["O", 0.8189, 0.1658, 0.9636], ["O", 0.655, 0.3393, 0.6453], ["O", 0.4829, 0.0977, 0.846], ["La", 0.4826, 0.7101, 0.9232], ["La", 0.652, 0.7029, 0.6796], ["O", 0.6649, 0.8358, 0.9609], ["O", 0.9981, 0.9881, 0.6439], ["O", 0.4999, 0.504, 0.6449], ["La", 0.2793, 0.4194, 0.8222], ["O", 0.412, 0.5579, 0.7016], ["Ga", 0.1058, 0.3345, 0.8887], ["Ga", 0.3917, 0.996, 0.8111], ["O", 0.9031, 0.7395, 0.6992], ["O", 0.0821, 0.7657, 0.7619], ["Ga", 0.5002, 0.2763, 0.8582], ["La", 0.1141, 0.5467, 0.7608], ["Ga", 0.4788, 0.0397, 0.8892], ["La", 0.4061, 0.3037, 0.6783], ["La", 0.1918, 0.6924, 0.8629], ["O", 0.8422, 0.6819, 0.6448], ["La", 0.0244, 0.7388, 0.9277], ["La", 0.6176, 0.1271, 0.7474], ["Ga", 0.6466, 0.417, 0.7986], ["O", 0.3932, 0.086, 0.7764], ["La", 0.6533, 0.9358, 0.8514], ["O", 0.126, 0.6514, 0.7101], ["Ga", 0.8272, 0.9857, 0.7348], ["O", 0.1851, 0.8458, 0.9667], ["O", 0.3134, 0.6471, 0.9629], ["O", 0.4545, 0.3717, 0.7943], ["O", 0.4365, 0.8461, 0.8831], ["O", 0.1429, 0.2144, 0.6907], ["O", 0.5012, 0.0074, 0.9627], ["O", 0.5116, 0.9303, 0.7979], ["O", 0.176, 0.9389, 0.6969], ["O", 0.0033, 0.9925, 0.9626], ["O", 0.3243, 0.144, 0.6427], ["Ga", 0.3074, 0.1944, 0.7775], ["O", 0.7206, 0.3041, 0.7866], ["O", 0.3525, 0.5938, 0.7737], ["O", 0.7327, 0.5808, 0.7767], ["O", 0.669, 0.4197, 0.8403], ["O", 0.7972, 0.0909, 0.7646], ["O", 0.7189, 0.7985, 0.7487], ["O", 0.1526, 0.8239, 0.6427], ["O", 0.9226, 0.8325, 0.812], ["O", 0.0523, 0.3438, 0.7933], ["O", 0.5649, 0.5442, 0.9094], ["La", 0.0843, 0.0204, 0.8509], ["O", 0.0867, 0.1526, 0.8937], ["Ga", 0.1397, 0.4866, 0.9408], ["La", 0.7516, 0.6432, 0.8712], ["O", 0.3535, 0.663, 0.8334], ["O", 0.2737, 0.4688, 0.9091], ["O", 0.3315, 0.2797, 0.8584], ["O", 0.0148, 0.0669, 0.752], ["La", 0.7622, 0.3002, 0.9254], ["Ga", 0.9885, 0.1337, 0.665], ["Ga", 0.4611, 0.7403, 0.7995], ["O", 0.5288, 0.0151, 0.646], ["O", 0.2997, 0.9848, 0.9095], ["O", 0.6564, 0.3619, 0.9641], ["O", 0.5299, 0.2449, 0.8976], ["Ga", 0.669, 0.5319, 0.9431], ["O", 0.8406, 0.16, 0.6461], ["La", 0.8744, 0.0388, 0.9289], ["O", 0.1581, 0.1573, 0.8033], ["La", 0.3381, 0.8602, 0.6786], ["La", 0.8767, 0.3339, 0.8264], ["La", 0.8208, 0.4693, 0.6814], ["O", 0.1664, 0.3403, 0.9625], ["O", 0.0003, 0.7909, 0.8757], ["O", 0.1457, 0.3096, 0.6423], ["O", 0.3287, 0.6764, 0.6452]]}, "structure_after_r2scan": {"lattice_angstrom": [[9.228, 5.328, 0.0], [-9.228, 5.328, 0.0], [0.0, 0.0, 45.098]], "sites_fractional": [["Si", 0.0017, 0.4973, 0.6086], ["Si", 0.1676, 0.8298, 0.6068], ["Si", 0.0, 0.9947, 0.6061], ["Si", 0.1606, 0.326, 0.6055], ["Si", 0.3329, 0.6662, 0.6074], ["Si", 0.3309, 0.1621, 0.6067], ["Si", 0.4952, 0.4951, 0.61], ["Si", 0.6646, 0.8342, 0.6078], ["Si", 0.5045, 0.0033, 0.6092], ["Si", 0.6663, 0.335, 0.6086], ["Si", 0.8325, 0.6643, 0.6085], ["Si", 0.8342, 0.1659, 0.6081], ["C", 0.1661, 0.664, 0.5936], ["C", 0.3353, 0.9972, 0.594], ["C", 0.1647, 0.1618, 0.5926], ["C", 0.3307, 0.4967, 0.5945], ["C", 0.4994, 0.8346, 0.594], ["C", 0.4986, 0.3318, 0.5943], ["C", 0.6641, 0.6644, 0.5953], ["C", 0.8344, 0.9994, 0.5941], ["C", 0.6687, 0.168, 0.5948], ["C", 0.8344, 0.4993, 0.5946], ["C", 0.9998, 0.8298, 0.5937], ["C", 0.9969, 0.3307, 0.5931], ["Si", 0.1663, 0.6659, 0.5519], ["Si", 0.3343, 0.9992, 0.552], ["Si", 0.1661, 0.1656, 0.5513], ["Si", 0.3332, 0.4995, 0.5522], ["Si", 0.4995, 0.8338, 0.5521], ["Si", 0.5, 0.3336, 0.5523], ["Si", 0.6658, 0.6656, 0.5526], ["Si", 0.8337, 0.0002, 0.5519], ["Si", 0.6671, 0.1669, 0.5523], ["Si", 0.8335, 0.4999, 0.5524], ["Si", 0.9998, 0.8325, 0.5517], ["Si", 0.9987, 0.3329, 0.5516], ["C", 0.1667, 0.5, 0.538], ["C", 0.3333, 0.8333, 0.538], ["C", 0.1667, 1.0, 0.538], ["C", 0.3333, 0.3333, 0.538], ["C", 0.5, 0.6667, 0.538], ["C", 0.5, 0.1667, 0.538], ["C", 0.6667, 0.5, 0.538], ["C", 0.8333, 0.8333, 0.538], ["C", 0.6667, 1.0, 0.538], ["C", 0.8333, 0.3333, 0.538], ["C", 0.0, 0.6667, 0.538], ["C", 0.0, 0.1667, 0.538], ["Si", 0.1667, 0.5, 0.496], ["Si", 0.3333, 0.8333, 0.496], ["Si", 0.1667, 1.0, 0.496], ["Si", 0.3333, 0.3333, 0.496], ["Si", 0.5, 0.6667, 0.496], ["Si", 0.5, 0.1667, 0.496], ["Si", 0.6667, 0.5, 0.496], ["Si", 0.8333, 0.8333, 0.496], ["Si", 0.6667, 1.0, 0.496], ["Si", 0.8333, 0.3333, 0.496], ["Si", 0.0, 0.6667, 0.496], ["Si", 0.0, 0.1667, 0.496], ["C", 0.1667, 0.6667, 0.482], ["C", 0.3333, 0.0, 0.482], ["C", 0.1667, 0.1667, 0.482], ["C", 0.3333, 0.5, 0.482], ["C", 0.5, 0.8333, 0.482], ["C", 0.5, 0.3333, 0.482], ["C", 0.6667, 0.6667, 0.482], ["C", 0.8333, 0.0, 0.482], ["C", 0.6667, 0.1667, 0.482], ["C", 0.8333, 0.5, 0.482], ["C", 0.0, 0.8333, 0.482], ["C", 0.0, 0.3333, 0.482], ["Si", 0.1667, 0.6667, 0.4402], ["Si", 0.3333, 0.0, 0.4402], ["Si", 0.1667, 0.1667, 0.4402], ["Si", 0.3333, 0.5, 0.4402], ["Si", 0.5, 0.8333, 0.4402], ["Si", 0.5, 0.3333, 0.4402], ["Si", 0.6667, 0.6667, 0.4402], ["Si", 0.8333, 0.0, 0.4402], ["Si", 0.6667, 0.1667, 0.4402], ["Si", 0.8333, 0.5, 0.4402], ["Si", 0.0, 0.8333, 0.4402], ["Si", 0.0, 0.3333, 0.4402], ["C", 1.0, 0.5, 0.4263], ["C", 0.1667, 0.8333, 0.4263], ["C", 0.0, 0.0, 0.4263], ["C", 0.1667, 0.3333, 0.4263], ["C", 0.3333, 0.6667, 0.4263], ["C", 0.3333, 0.1667, 0.4263], ["C", 0.5, 0.5, 0.4263], ["C", 0.6667, 0.8333, 0.4263], ["C", 0.5, 1.0, 0.4263], ["C", 0.6667, 0.3333, 0.4263], ["C", 0.8333, 0.6667, 0.4263], ["C", 0.8333, 0.1667, 0.4263], ["Si", 1.0, 0.5, 0.3843], ["Si", 0.1667, 0.8333, 0.3843], ["Si", 0.0, 0.0, 0.3843], ["Si", 0.1667, 0.3333, 0.3843], ["Si", 0.3333, 0.6667, 0.3843], ["Si", 0.3333, 0.1667, 0.3843], ["Si", 0.5, 0.5, 0.3843], ["Si", 0.6667, 0.8333, 0.3843], ["Si", 0.5, 1.0, 0.3843], ["Si", 0.6667, 0.3333, 0.3843], ["Si", 0.8333, 0.6667, 0.3843], ["Si", 0.8333, 0.1667, 0.3843], ["C", 0.1667, 0.6667, 0.3704], ["C", 0.3333, 0.0, 0.3704], ["C", 0.1667, 0.1667, 0.3704], ["C", 0.3333, 0.5, 0.3704], ["C", 0.5, 0.8333, 0.3704], ["C", 0.5, 0.3333, 0.3704], ["C", 0.6667, 0.6667, 0.3704], ["C", 0.8333, 0.0, 0.3704], ["C", 0.6667, 0.1667, 0.3704], ["C", 0.8333, 0.5, 0.3704], ["C", 0.0, 0.8333, 0.3704], ["C", 0.0, 0.3333, 0.3704], ["H", 0.1667, 0.6667, 0.3466], ["H", 0.3333, 0.0, 0.3466], ["H", 0.1667, 0.1667, 0.3466], ["H", 0.3333, 0.5, 0.3466], ["H", 0.5, 0.8333, 0.3466], ["H", 0.5, 0.3333, 0.3466], ["H", 0.6667, 0.6667, 0.3466], ["H", 0.8333, 0.0, 0.3466], ["H", 0.6667, 0.1667, 0.3466], ["H", 0.8333, 0.5, 0.3466], ["H", 0.0, 0.8333, 0.3466], ["H", 0.0, 0.3333, 0.3466], ["Si", 0.9984, 0.5008, 0.9998], ["Si", 0.1697, 0.835, 0.0027], ["Si", 0.0021, 0.9998, 0.9987], ["Si", 0.1664, 0.3344, 0.9988], ["Si", 0.3305, 0.6645, 0.9992], ["Si", 0.3335, 0.1686, 0.0013], ["Si", 0.4983, 0.5016, 0.0002], ["Si", 0.6679, 0.8353, 0.9976], ["Si", 0.5038, 0.0029, 0.9997], ["Si", 0.6642, 0.3394, 0.0004], ["Si", 0.8337, 0.6699, 0.0007], ["Si", 0.8326, 0.1683, 0.9996], ["C", 0.1661, 0.666, 0.0142], ["C", 0.3368, 0.003, 0.0146], ["C", 0.1663, 0.1678, 0.0132], ["C", 0.3323, 0.5004, 0.0137], ["C", 0.5, 0.8335, 0.0123], ["C", 0.4981, 0.3355, 0.0145], ["C", 0.6661, 0.6688, 0.0134], ["C", 0.8341, 0.0007, 0.0127], ["C", 0.667, 0.1711, 0.0133], ["C", 0.8333, 0.5024, 0.0139], ["C", 0.0012, 0.8345, 0.0141], ["C", 0.0, 0.3345, 0.0133], ["Si", 0.1665, 0.6659, 0.0559], ["Si", 0.3344, 0.0008, 0.0562], ["Si", 0.1662, 0.167, 0.0555], ["Si", 0.3331, 0.4999, 0.0556], ["Si", 0.5, 0.833, 0.0551], ["Si", 0.4995, 0.3337, 0.0561], ["Si", 0.6663, 0.6673, 0.0555], ["Si", 0.8334, 0.9998, 0.0551], ["Si", 0.6667, 0.1676, 0.0555], ["Si", 0.8335, 0.5002, 0.0558], ["Si", 0.9998, 0.8335, 0.0559], ["Si", 0.0001, 0.3334, 0.0554], ["C", 0.1667, 0.5, 0.0697], ["C", 0.3333, 0.8333, 0.0697], ["C", 0.1667, 1.0, 0.0697], ["C", 0.3333, 0.3333, 0.0697], ["C", 0.5, 0.6667, 0.0697], ["C", 0.5, 0.1667, 0.0697], ["C", 0.6667, 0.5, 0.0697], ["C", 0.8333, 0.8333, 0.0697], ["C", 0.6667, 1.0, 0.0697], ["C", 0.8333, 0.3333, 0.0697], ["C", 0.0, 0.6667, 0.0697], ["C", 0.0, 0.1667, 0.0697], ["Si", 0.1667, 0.5, 0.1117], ["Si", 0.3333, 0.8333, 0.1117], ["Si", 0.1667, 1.0, 0.1117], ["Si", 0.3333, 0.3333, 0.1117], ["Si", 0.5, 0.6667, 0.1117], ["Si", 0.5, 0.1667, 0.1117], ["Si", 0.6667, 0.5, 0.1117], ["Si", 0.8333, 0.8333, 0.1117], ["Si", 0.6667, 1.0, 0.1117], ["Si", 0.8333, 0.3333, 0.1117], ["Si", 0.0, 0.6667, 0.1117], ["Si", 0.0, 0.1667, 0.1117], ["C", 0.1667, 0.6667, 0.1256], ["C", 0.3333, 0.0, 0.1256], ["C", 0.1667, 0.1667, 0.1256], ["C", 0.3333, 0.5, 0.1256], ["C", 0.5, 0.8333, 0.1256], ["C", 0.5, 0.3333, 0.1256], ["C", 0.6667, 0.6667, 0.1256], ["C", 0.8333, 0.0, 0.1256], ["C", 0.6667, 0.1667, 0.1256], ["C", 0.8333, 0.5, 0.1256], ["C", 0.0, 0.8333, 0.1256], ["C", 0.0, 0.3333, 0.1256], ["Si", 0.1667, 0.6667, 0.1675], ["Si", 0.3333, 0.0, 0.1675], ["Si", 0.1667, 0.1667, 0.1675], ["Si", 0.3333, 0.5, 0.1675], ["Si", 0.5, 0.8333, 0.1675], ["Si", 0.5, 0.3333, 0.1675], ["Si", 0.6667, 0.6667, 0.1675], ["Si", 0.8333, 0.0, 0.1675], ["Si", 0.6667, 0.1667, 0.1675], ["Si", 0.8333, 0.5, 0.1675], ["Si", 0.0, 0.8333, 0.1675], ["Si", 0.0, 0.3333, 0.1675], ["C", 1.0, 0.5, 0.1813], ["C", 0.1667, 0.8333, 0.1813], ["C", 0.0, 0.0, 0.1813], ["C", 0.1667, 0.3333, 0.1813], ["C", 0.3333, 0.6667, 0.1813], ["C", 0.3333, 0.1667, 0.1813], ["C", 0.5, 0.5, 0.1813], ["C", 0.6667, 0.8333, 0.1813], ["C", 0.5, 1.0, 0.1813], ["C", 0.6667, 0.3333, 0.1813], ["C", 0.8333, 0.6667, 0.1813], ["C", 0.8333, 0.1667, 0.1813], ["Si", 1.0, 0.5, 0.2233], ["Si", 0.1667, 0.8333, 0.2233], ["Si", 0.0, 0.0, 0.2233], ["Si", 0.1667, 0.3333, 0.2233], ["Si", 0.3333, 0.6667, 0.2233], ["Si", 0.3333, 0.1667, 0.2233], ["Si", 0.5, 0.5, 0.2233], ["Si", 0.6667, 0.8333, 0.2233], ["Si", 0.5, 1.0, 0.2233], ["Si", 0.6667, 0.3333, 0.2233], ["Si", 0.8333, 0.6667, 0.2233], ["Si", 0.8333, 0.1667, 0.2233], ["C", 0.1667, 0.6667, 0.2373], ["C", 0.3333, 0.0, 0.2373], ["C", 0.1667, 0.1667, 0.2373], ["C", 0.3333, 0.5, 0.2373], ["C", 0.5, 0.8333, 0.2373], ["C", 0.5, 0.3333, 0.2373], ["C", 0.6667, 0.6667, 0.2373], ["C", 0.8333, 0.0, 0.2373], ["C", 0.6667, 0.1667, 0.2373], ["C", 0.8333, 0.5, 0.2373], ["C", 0.0, 0.8333, 0.2373], ["C", 0.0, 0.3333, 0.2373], ["H", 0.1667, 0.6667, 0.261], ["H", 0.3333, 0.0, 0.261], ["H", 0.1667, 0.1667, 0.261], ["H", 0.3333, 0.5, 0.261], ["H", 0.5, 0.8333, 0.261], ["H", 0.5, 0.3333, 0.261], ["H", 0.6667, 0.6667, 0.261], ["H", 0.8333, 0.0, 0.261], ["H", 0.6667, 0.1667, 0.261], ["H", 0.8333, 0.5, 0.261], ["H", 0.0, 0.8333, 0.261], ["H", 0.0, 0.3333, 0.261], ["O", 0.9882, 0.3199, 0.9166], ["La", 0.5271, 0.5376, 0.7437], ["Ga", 0.7881, 0.7651, 0.7862], ["Ga", 0.0721, 0.8879, 0.6678], ["O", 0.037, 0.5848, 0.8128], ["Ga", 0.1583, 0.2231, 0.7276], ["O", 0.5019, 0.5012, 0.9633], ["O", 0.8101, 0.536, 0.9123], ["O", 0.227, 0.8847, 0.8258], ["O", 0.9085, 0.0962, 0.8272], ["O", 0.6346, 0.4886, 0.7028], ["O", 0.8509, 0.0392, 0.6949], ["O", 0.7095, 0.2465, 0.6995], ["O", 0.0089, 0.4911, 0.6449], ["La", 0.3527, 0.3016, 0.9214], ["O", 0.1081, 0.4173, 0.8543], ["O", 0.6624, 0.848, 0.6436], ["O", 0.6577, 0.7505, 0.815], ["La", 0.227, 0.4751, 0.678], ["Ga", 0.0954, 0.7951, 0.7223], ["O", 0.3444, 0.2735, 0.7394], ["O", 0.7476, 0.8465, 0.8885], ["O", 0.9988, 0.5034, 0.9631], ["O", 0.6945, 0.0981, 0.8935], ["Ga", 0.3419, 0.003, 0.949], ["O", 0.1506, 0.6253, 0.9114], ["Ga", 0.9928, 0.1391, 0.7882], ["Ga", 0.0689, 0.7633, 0.8006], ["O", 0.1281, 0.378, 0.7271], ["O", 0.5704, 0.9612, 0.7065], ["O", 0.8322, 0.673, 0.9641], ["O", 0.3372, 0.1624, 0.9643], ["Ga", 0.6934, 0.0892, 0.6764], ["O", 0.8226, 0.1655, 0.9636], ["O", 0.6654, 0.3424, 0.6449], ["O", 0.5053, 0.0996, 0.8466], ["La", 0.4908, 0.7089, 0.9242], ["La", 0.6728, 0.7077, 0.6777], ["O", 0.6682, 0.8368, 0.961], ["O", 0.0002, 0.9859, 0.6443], ["O", 0.4862, 0.489, 0.6467], ["La", 0.293, 0.4147, 0.8226], ["O", 0.4416, 0.6183, 0.704], ["Ga", 0.1142, 0.3328, 0.8886], ["Ga", 0.4126, 0.9967, 0.8121], ["O", 0.9429, 0.7724, 0.698], ["O", 0.1167, 0.769, 0.7614], ["Ga", 0.5182, 0.2763, 0.8583], ["La", 0.1417, 0.5457, 0.7587], ["Ga", 0.4907, 0.0403, 0.8907], ["La", 0.4629, 0.2701, 0.6781], ["La", 0.2117, 0.6896, 0.863], ["O", 0.8397, 0.6706, 0.645], ["La", 0.0306, 0.7379, 0.9273], ["La", 0.6325, 0.124, 0.7484], ["Ga", 0.6631, 0.4219, 0.7982], ["O", 0.415, 0.0863, 0.7774], ["La", 0.6731, 0.9443, 0.8527], ["O", 0.1232, 0.6391, 0.7089], ["Ga", 0.8482, 0.9899, 0.7343], ["O", 0.187, 0.8459, 0.9664], ["O", 0.3171, 0.6484, 0.9627], ["O", 0.4715, 0.3755, 0.7936], ["O", 0.4488, 0.8486, 0.8839], ["O", 0.1658, 0.2045, 0.6882], ["O", 0.5037, 0.0089, 0.9628], ["O", 0.5304, 0.9267, 0.8003], ["O", 0.226, 0.9506, 0.6987], ["O", 0.0063, 0.9924, 0.9625], ["O", 0.3187, 0.1487, 0.6422], ["Ga", 0.3311, 0.1974, 0.777], ["O", 0.7359, 0.3089, 0.7854], ["O", 0.3748, 0.5975, 0.7757], ["O", 0.7455, 0.5825, 0.7752], ["O", 0.6845, 0.4225, 0.8399], ["O", 0.8209, 0.0974, 0.7641], ["O", 0.7398, 0.8041, 0.7485], ["O", 0.1678, 0.8269, 0.6435], ["O", 0.9514, 0.8381, 0.8092], ["O", 0.0725, 0.3433, 0.7918], ["O", 0.5726, 0.5434, 0.9091], ["La", 0.1014, 0.0189, 0.8508], ["O", 0.0972, 0.1519, 0.8932], ["Ga", 0.1454, 0.4865, 0.9408], ["La", 0.759, 0.644, 0.8713], ["O", 0.384, 0.6578, 0.8367], ["O", 0.2813, 0.4688, 0.9089], ["O", 0.3473, 0.2753, 0.8575], ["O", 0.0359, 0.066, 0.7506], ["La", 0.7708, 0.3013, 0.9268], ["Ga", 0.9982, 0.1376, 0.6649], ["Ga", 0.4854, 0.738, 0.8023], ["O", 0.5217, 0.0186, 0.6466], ["O", 0.3087, 0.9883, 0.9093], ["O", 0.6578, 0.3605, 0.964], ["O", 0.5424, 0.2461, 0.8979], ["Ga", 0.6752, 0.5314, 0.9431], ["O", 0.8409, 0.16, 0.646], ["La", 0.8811, 0.0404, 0.9292], ["O", 0.1783, 0.1569, 0.802], ["La", 0.3592, 0.8352, 0.6803], ["La", 0.8972, 0.3372, 0.824], ["La", 0.8556, 0.4966, 0.6798], ["O", 0.1693, 0.3398, 0.9624], ["O", 0.009, 0.7908, 0.8751], ["O", 0.1349, 0.3026, 0.6412], ["O", 0.3322, 0.6699, 0.6436]]}, "definitions": "The barrier for holes is the channel's valence edge less the insulator's, and that for electrons is the insulator's conduction edge less the channel's. By our own rule, the glass's valence edge passes over one filled level for every 20 anions, which in oxides usually puts it 0.2 to 0.7 eV under the highest, and with nitrogen can put it further. Its conduction edge passes over up to as many empty levels that are spread over fewer than ten atoms.", "run_times": ["r²SCAN and HSE06 on the channel's crystal (8 atoms): 8 s on 16 vCPUs (Intel Xeon).", "melt, quench and vibrations of the glass with PET-MAD, 6 runs (105 atoms): 1,977 to 2,139 s each on 4 vCPUs (AMD EPYC).", "r²SCAN relaxation of the glass in the DFT code, 6 runs (105 atoms): 121 to 1,697 s each on 16 vCPUs (AMD EPYC).", "levels of the glass in the DFT code, once with HSE06 and twice with dielectric-dependent PBE0, 6 runs (105 atoms): 342 to 593 s each on 16 vCPUs (AMD EPYC, Intel Xeon).", "melt and quench of the insulator on the channel with PET-MAD, 10 runs (275 atoms): 693 to 1,661 s each on 16 vCPUs (AMD EPYC, Intel Xeon).", "r²SCAN relaxation of the stack in the DFT code, 10 runs (371 atoms): 341 to 852 s each on 16 vCPUs (AMD EPYC, Intel Xeon)."]}